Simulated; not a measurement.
{"formula": "RaNpO3", "space_group": "Imma", "property": "effective masses", "method": {"name": "r²SCAN without spin–orbit coupling or phonons, as the bare bands' conductivity masses, averaged over each edge's carriers at 300 K", "program": "The DFT code and BoltzTraP2 26.3.1"}, "notes": ["A carrier's mass is the harmonic mean over directions.", "The distance to the next band is the least at one k-point, among the states within 0.1 eV of the edge.", "The moments are held in their order, which a real crystal may have lost at 300 K. Another order, even of nearly the same energy, can halve or double a heavy mass.", "In reality an actinide's 5f bands are much changed by spin–orbit coupling and by correlation, which are left out, so the figures for any edge that is made of them are only a rough guide.", "Coordinates of k are in the reciprocal axes of the conventional cell.", "The remaining notes are on the crystal's structure and ground state.", "Nearly all the compounds of Ra from which the hull is built are copies of like elements' compounds, so a missing competing phase is likelier than usual.", "A partly filled 5f shell has several states in r²SCAN, and a calculation can end in one that is up to 0.1 eV per atom above the lowest, with another gap and another ranking of the magnetic orders.", "The ground state's moments on neptunium are the spins alone, without the orbital moments that spin–orbit coupling brings. The real moments on neptunium, and their order, may be quite different, or they may vanish.", "r²SCAN puts the filled 5f levels of neptunium too high and the empty ones too low, so the real gap may be much wider than r²SCAN's, as it was by 1.5 to 2 eV in our tests of three dioxides.", "With spin–orbit coupling a gap in r²SCAN is usually too narrow, so it needn't be nearer the real one than the gap without.", "r²SCAN can choose the wrong magnetic order, or give one to a crystal that really has none."], "caution": "Some of these results are doubtful; see the notes after them.", "structure": {"cell": {"a": 6.286, "b": 8.87, "c": 6.327}, "sites": [["Ra", "4e", 0, 0.25, 0.4964], ["Np", "4a", 0, 0, 0], ["O", "4e", 0, 0.25, 0.9432], ["O", "8g", 0.25, 0.0304, 0.25]], "relaxed_in": "r²SCAN", "starting_structure": "a guess, made by putting other elements into another crystal's structure, with its cell estimated from like compounds, by learned potentials and a fit to DFT's volumes"}, "values": {"electron_mass_mₑ": 4.0, "electron_masses_by_direction_mₑ": {"along c": 3.7, "along b": 3.8, "along a": 4.7}, "electron_density_of_states_mass_mₑ": 4.0, "effective_density_of_conduction_states_at_300_K_per_cm3": 2e+20, "conduction_bottom_at": "Γ", "distance_to_the_next_conduction_band_of_its_spin_eV": 0.0, "hole_mass_mₑ": 11, "hole_masses_by_direction_mₑ": {"along b": 11, "along c": 11, "along a": 12}, "hole_density_of_states_mass_mₑ": 16, "effective_density_of_valence_states_at_300_K_per_cm3": 1.5e+21, "valence_top_at": "zone-boundary point k = (0.5, 0.5, 0)", "distance_to_the_next_valence_band_of_its_spin_eV": 0.0}, "ground_state": {"method": "r²SCAN", "program": "dft", "energy_above_hull_meV_per_atom": 0, "magnetic_order": "antiferromagnetic"}, "notes_on_the_results": {"notes": ["HSE06 puts the valence top at zone-boundary point k = (0, 0.5, 0.5), so the holes' masses may differ from these.", "The gap of these bands, 1.66 eV, is well under HSE06's, 3.64, so their edges may be other states than the real ones, or have other shapes.", "The remaining notes are on the crystal's structure and ground state.", "The crystal's relaxation began in space group Pnma with 20 atoms in the primitive cell, and ended within 0.03 Å of the higher symmetry of space group Imma."], "on_the_method": {"known_error": "We have no test on magnets or on bands as narrow as its electrons' and holes', whose masses depend strongly on the functional, and whose real carriers often hop as small polarons."}}, "run_times": {"this_property": ["r²SCAN single point with band energies, 5 runs (10 atoms, 6×6×6 k-mesh, spin-polarised): from 28 s (bands at 88 k-points) to 51 s (bands at 320 k-points) on 16 vCPUs (AMD EPYC), summing to 3.1 min.", "BoltzTraP2, band interpolation and Boltzmann transport (10 atoms, 16 bands, 484 irreducible k-points): 9 s on 4 vCPUs (AMD EPYC).", "Together these used 50 vCPU-minutes."]}}